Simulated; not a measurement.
{"material": "amorphous BeTiO₃ on Si", "family": "amorphous insulators on silicon, germanium and other cubic channels", "design": {"channel": "Si", "host": "Be", "guest": "Ti", "share": 0.5, "nitrogen": 0}, "what": "one cell of amorphous BeTiO₃", "formula": "Be24Ti24O72", "method": "Quenched from the melt with the learned potential PET-MAD, which also gave the vibrations, and relaxed with its cell in r²SCAN (our DFT code). The gap with vibrations is from one snapshot, so its difference from the gap at rest is noisy. A gap is at Γ. It passes over one filled level for every 20 anions, and up to as many empty ones that are spread over fewer than ten atoms. The optical permittivity is from r²SCAN in VASP.", "check_against_measurements": {"summary": "This method failed its check, against internal photoemission from one group on 12 channels and photoemission from seven groups on silicon. Between channels, a change in the insulator's conduction edge over the channel's valence edge was 0.68 eV off (root mean square), where 0.5 was allowed and predicting no change gives 0.70. A change of insulator was 0.69 eV off for electrons, against 0.64, and 0.87 for holes, against 0.92. Without silica, both were about twice as far off as predicting no change. Against internal photoemission, the conduction edges of insulators other than silica lay 0.5 eV too low on silicon, on average, and 0.5 eV too high on germanium. Barriers for holes were 0.7 eV too high on average, and Al₂O₃'s and HfO₂'s on silicon 0.9 to 2.3 eV too high. Nine of the alloy channels weren't compared, SiGe among them. The channel's gap, which the barrier for electrons subtracts, is unchecked, as are the density, the permittivity and the bonds.", "properties": {}}, "caveats": ["By our own rule, a cell is partly crystallised if its cations' strongest Bragg peak is over half a perfect crystal's. Glassy ones have 0.15 to 0.4 of it, and some lie between.", "The hybrid's gaps of these glasses can miss those of real films by about 2 eV either way. Silica's is 9.9 eV against a measured 8.9 (Afanas'ev and Stesmans, 2000)."], "quench_ps": 15.0, "partly_crystallised": false, "density_g_cm3": 2.877, "optical_permittivity_zz": 3.72, "gap_ev": {"r2scan": 3.414, "hse06": 4.689, "dielectric_dependent_pbe0": 5.649, "dielectric_dependent_pbe0_with_vibrations": 5.487}, "cations": {"Be": {"anions_around": 3.5, "median_bond_angstrom": 1.59}, "Ti": {"anions_around": 4.958, "median_bond_angstrom": 1.898}}, "largest_force_left_ev_angstrom": 0.014, "structure_from_learned_potential": {"lattice_angstrom": [[11.337, 0.0, 0.0], [0.0, 11.337, 0.0], [0.0, 0.0, 11.337]], "sites_fractional": [["Be", 0.9493, 0.7247, 0.5803], ["O", 0.5063, 0.1358, 0.7917], ["Be", 0.2505, 0.12, 0.8827], ["O", 0.9829, 0.4416, 0.6373], ["O", 0.5022, 0.9072, 0.2043], ["O", 0.8091, 0.6528, 0.9829], ["O", 0.0704, 0.6596, 0.6116], ["Be", 0.6974, 0.5024, 0.8193], ["O", 0.4569, 0.5337, 0.6543], ["Be", 0.3115, 0.3444, 0.9185], ["O", 0.0019, 0.2241, 0.9854], ["Ti", 0.5565, 0.6068, 0.1917], ["O", 0.4857, 0.2853, 0.6058], ["O", 0.3434, 0.3363, 0.1501], ["Ti", 0.406, 0.1954, 0.1188], ["O", 0.2933, 0.121, 0.6325], ["O", 0.6049, 0.4539, 0.1961], ["O", 0.6665, 0.4705, 0.96], ["O", 0.9095, 0.8288, 0.656], ["O", 0.1205, 0.5976, 0.8415], ["O", 0.4627, 0.838, 0.8106], ["O", 0.7942, 0.3165, 0.1144], ["O", 0.1558, 0.4395, 0.5213], ["O", 0.427, 0.3595, 0.8424], ["O", 0.6153, 0.6237, 0.8239], ["Be", 0.3862, 0.9049, 0.9189], ["Ti", 0.2784, 0.489, 0.1241], ["O", 0.4991, 0.7317, 0.5887], ["Be", 0.4497, 0.8629, 0.5544], ["Be", 0.5795, 0.9204, 0.0839], ["Ti", 0.8539, 0.9675, 0.7002], ["Ti", 0.7901, 0.7612, 0.1071], ["Ti", 0.0704, 0.7041, 0.2048], ["O", 0.0984, 0.817, 0.9522], ["O", 0.2958, 0.8446, 0.5535], ["O", 0.8336, 0.5123, 0.8048], ["Ti", 0.7628, 0.1673, 0.4619], ["Ti", 0.4469, 0.1222, 0.6324], ["O", 0.9531, 0.0289, 0.8122], ["O", 0.1103, 0.7425, 0.3595], ["O", 0.3578, 0.6408, 0.8562], ["Be", 0.075, 0.527, 0.5899], ["Be", 0.0983, 0.2659, 0.2625], ["O", 0.3169, 0.6093, 0.4561], ["Ti", 0.8787, 0.3207, 0.2567], ["O", 0.21, 0.5018, 0.269], ["O", 0.8379, 0.1799, 0.3233], ["O", 0.6699, 0.3946, 0.7312], ["Ti", 0.0188, 0.3136, 0.5278], ["O", 0.3347, 0.8153, 0.0145], ["Be", 0.1166, 0.6818, 0.7355], ["O", 0.2133, 0.0308, 0.3693], ["O", 0.159, 0.8941, 0.1754], ["O", 0.1064, 0.1832, 0.5609], ["Be", 0.2128, 0.8711, 0.6575], ["Be", 0.9966, 0.1731, 0.8551], ["Ti", 0.8358, 0.6021, 0.3482], ["Ti", 0.4777, 0.6799, 0.7609], ["Be", 0.885, 0.5485, 0.9255], ["Be", 0.1049, 0.4927, 0.9265], ["O", 0.1734, 0.6375, 0.0823], ["O", 0.4757, 0.8989, 0.4224], ["Ti", 0.2205, 0.7047, 0.9293], ["Be", 0.0506, 0.1316, 0.0689], ["Be", 0.1533, 0.109, 0.676], ["O", 0.8167, 0.0635, 0.5763], ["O", 0.0656, 0.0135, 0.0062], ["O", 0.3308, 0.2075, 0.9481], ["O", 0.2293, 0.2768, 0.36], ["O", 0.4286, 0.4143, 0.4269], ["O", 0.9638, 0.5977, 0.2484], ["O", 0.8513, 0.2925, 0.5507], ["O", 0.6383, 0.2878, 0.4397], ["O", 0.6079, 0.6877, 0.0656], ["O", 0.2224, 0.4311, 0.9694], ["O", 0.5399, 0.2457, 0.0148], ["O", 0.0167, 0.3483, 0.1731], ["O", 0.4299, 0.1477, 0.4517], ["Ti", 0.6477, 0.3617, 0.0716], ["Ti", 0.5621, 0.973, 0.8085], ["O", 0.3119, 0.0563, 0.1549], ["Ti", 0.5194, 0.039, 0.3438], ["Ti", 0.1096, 0.9513, 0.8475], ["Ti", 0.2703, 0.4429, 0.4046], ["O", 0.7136, 0.8927, 0.0852], ["O", 0.0124, 0.3094, 0.3732], ["Ti", 0.3227, 0.8913, 0.1531], ["Ti", 0.2487, 0.1487, 0.4566], ["O", 0.7401, 0.6868, 0.2485], ["O", 0.957, 0.8035, 0.1338], ["O", 0.1291, 0.9729, 0.6764], ["O", 0.9109, 0.2617, 0.7838], ["O", 0.6557, 0.0523, 0.4067], ["O", 0.8795, 0.6683, 0.4781], ["O", 0.2782, 0.9884, 0.8768], ["O", 0.5126, 0.1577, 0.2285], ["O", 0.3316, 0.7906, 0.2858], ["Be", 0.6866, 0.4129, 0.4228], ["Be", 0.668, 0.6212, 0.9606], ["O", 0.6379, 0.5284, 0.4755], ["O", 0.5105, 0.9702, 0.972], ["Ti", 0.2532, 0.7535, 0.4235], ["O", 0.1375, 0.1496, 0.8112], ["Be", 0.4677, 0.2273, 0.8941], ["O", 0.7112, 0.9475, 0.7858], ["Be", 0.1768, 0.0385, 0.2316], ["Be", 0.9815, 0.3454, 0.0384], ["Ti", 0.8483, 0.3744, 0.7082], ["Be", 0.4729, 0.8125, 0.3155], ["O", 0.8023, 0.4375, 0.3475], ["O", 0.4088, 0.5727, 0.1305], ["O", 0.0961, 0.1426, 0.1981], ["O", 0.5022, 0.972, 0.6376], ["O", 0.9828, 0.4675, 0.9747], ["Be", 0.0618, 0.8922, 0.0672], ["Ti", 0.5112, 0.3978, 0.7124], ["O", 0.1924, 0.7906, 0.7668], ["Ti", 0.4963, 0.5958, 0.4898], ["Be", 0.4995, 0.2938, 0.4622], ["O", 0.5189, 0.6791, 0.3362]]}, "structure_after_r2scan": {"lattice_angstrom": [[11.339, 0.21, -0.035], [0.21, 11.275, -0.129], [-0.035, -0.129, 11.368]], "sites_fractional": [["Be", 0.9468, 0.7243, 0.5786], ["O", 0.5065, 0.1343, 0.7918], ["Be", 0.2497, 0.1216, 0.8801], ["O", 0.9829, 0.4411, 0.6394], ["O", 0.5, 0.9, 0.2053], ["O", 0.803, 0.6545, 0.9877], ["O", 0.0669, 0.6585, 0.614], ["Be", 0.6957, 0.5007, 0.8234], ["O", 0.4544, 0.5307, 0.654], ["Be", 0.3097, 0.3443, 0.9173], ["O", 0.0057, 0.2308, 0.9837], ["Ti", 0.5506, 0.6039, 0.1899], ["O", 0.4937, 0.2811, 0.607], ["O", 0.3405, 0.3327, 0.1504], ["Ti", 0.4069, 0.1905, 0.1152], ["O", 0.2968, 0.1218, 0.6303], ["O", 0.6038, 0.4497, 0.1955], ["O", 0.6685, 0.47, 0.9627], ["O", 0.9062, 0.832, 0.6539], ["O", 0.1189, 0.5998, 0.8409], ["O", 0.4605, 0.8372, 0.8103], ["O", 0.7899, 0.304, 0.1172], ["O", 0.1575, 0.4385, 0.5239], ["O", 0.4245, 0.3593, 0.8434], ["O", 0.6124, 0.6228, 0.8277], ["Be", 0.3855, 0.904, 0.9199], ["Ti", 0.2734, 0.4871, 0.1269], ["O", 0.5005, 0.7277, 0.5903], ["Be", 0.4535, 0.8602, 0.5545], ["Be", 0.5756, 0.9127, 0.0853], ["Ti", 0.8493, 0.9706, 0.705], ["Ti", 0.797, 0.7642, 0.1129], ["Ti", 0.073, 0.7133, 0.2046], ["O", 0.0977, 0.8196, 0.9488], ["O", 0.2998, 0.846, 0.5542], ["O", 0.8304, 0.5149, 0.805], ["Ti", 0.764, 0.1645, 0.4602], ["Ti", 0.451, 0.1195, 0.6301], ["O", 0.9542, 0.0313, 0.8121], ["O", 0.1093, 0.7508, 0.3606], ["O", 0.357, 0.6386, 0.8536], ["Be", 0.074, 0.525, 0.5945], ["Be", 0.1006, 0.272, 0.2635], ["O", 0.315, 0.6102, 0.4557], ["Ti", 0.8794, 0.3138, 0.2544], ["O", 0.2062, 0.503, 0.2716], ["O", 0.8466, 0.1748, 0.3278], ["O", 0.6698, 0.3925, 0.7344], ["Ti", 0.0187, 0.3143, 0.5264], ["O", 0.3341, 0.8147, 0.0129], ["Be", 0.1149, 0.6836, 0.7364], ["O", 0.22, 0.0312, 0.3646], ["O", 0.158, 0.8964, 0.1748], ["O", 0.108, 0.1812, 0.5569], ["Be", 0.2174, 0.8702, 0.659], ["Be", 0.9991, 0.179, 0.8536], ["Ti", 0.8415, 0.6024, 0.3411], ["Ti", 0.4765, 0.6786, 0.759], ["Be", 0.8809, 0.5513, 0.9258], ["Be", 0.1029, 0.4974, 0.925], ["O", 0.1736, 0.6418, 0.0832], ["O", 0.4805, 0.8966, 0.4242], ["Ti", 0.2223, 0.7035, 0.9285], ["Be", 0.0518, 0.1375, 0.0678], ["Be", 0.1561, 0.1094, 0.6732], ["O", 0.8078, 0.0688, 0.5856], ["O", 0.0679, 0.0182, 0.005], ["O", 0.3304, 0.2077, 0.9454], ["O", 0.2313, 0.2772, 0.3592], ["O", 0.4285, 0.4113, 0.4301], ["O", 0.9672, 0.6063, 0.2417], ["O", 0.8529, 0.2954, 0.5466], ["O", 0.6411, 0.2859, 0.4357], ["O", 0.5937, 0.6883, 0.0678], ["O", 0.2192, 0.4324, 0.97], ["O", 0.5387, 0.2439, 0.0144], ["O", 0.0145, 0.3551, 0.1739], ["O", 0.4343, 0.1458, 0.4517], ["Ti", 0.6473, 0.3578, 0.069], ["Ti", 0.5597, 0.9711, 0.8124], ["O", 0.3099, 0.0546, 0.1496], ["Ti", 0.5235, 0.0333, 0.3427], ["Ti", 0.1103, 0.953, 0.8462], ["Ti", 0.2694, 0.4455, 0.4073], ["O", 0.7108, 0.8916, 0.0882], ["O", 0.0128, 0.3134, 0.3718], ["Ti", 0.3233, 0.8906, 0.1533], ["Ti", 0.2525, 0.1499, 0.4544], ["O", 0.741, 0.6897, 0.2479], ["O", 0.9586, 0.8131, 0.131], ["O", 0.1322, 0.9742, 0.6762], ["O", 0.9089, 0.2627, 0.7817], ["O", 0.6632, 0.047, 0.3986], ["O", 0.8796, 0.6657, 0.4755], ["O", 0.2778, 0.9885, 0.8759], ["O", 0.5108, 0.1488, 0.2264], ["O", 0.332, 0.7911, 0.2873], ["Be", 0.6919, 0.41, 0.4211], ["Be", 0.6626, 0.6229, 0.9661], ["O", 0.6366, 0.52, 0.483], ["O", 0.5064, 0.9685, 0.9757], ["Ti", 0.2535, 0.7577, 0.4226], ["O", 0.1376, 0.1545, 0.8074], ["Be", 0.4667, 0.227, 0.8938], ["O", 0.7106, 0.9475, 0.7941], ["Be", 0.1765, 0.0409, 0.2291], ["Be", 0.9894, 0.3534, 0.0385], ["Ti", 0.8468, 0.3763, 0.7059], ["Be", 0.4725, 0.8088, 0.3177], ["O", 0.8013, 0.4387, 0.3409], ["O", 0.4032, 0.5675, 0.1332], ["O", 0.0954, 0.1479, 0.1976], ["O", 0.5065, 0.9675, 0.6394], ["O", 0.9829, 0.4736, 0.9749], ["Be", 0.0631, 0.8972, 0.0646], ["Ti", 0.5108, 0.3959, 0.7156], ["O", 0.1934, 0.7893, 0.765], ["Ti", 0.4955, 0.5903, 0.4904], ["Be", 0.5034, 0.2928, 0.4641], ["O", 0.5177, 0.6733, 0.3383]]}, "run_times": ["r²SCAN and HSE06 on the channel's crystal in our DFT code (8 atoms): 26 s on 16 vCPUs (Intel Xeon).", "melt, quench and vibrations of the glass with PET-MAD, 6 runs (120 atoms): 2,001 to 2,997 s each on 4 vCPUs (AMD EPYC, Intel Xeon).", "r²SCAN relaxation of the glass in our DFT code, 6 runs (120 atoms): 255 to 1,014 s each on 16 vCPUs (AMD EPYC, Intel Xeon).", "levels of the glass in our DFT code, once with HSE06 and twice with dielectric-dependent PBE0, 6 runs (120 atoms): 254 to 688 s each on 16 vCPUs (AMD EPYC, Intel Xeon).", "melt and quench of the insulator on the channel with PET-MAD, 10 runs (234 atoms): 1,028 to 6,361 s each on 16 vCPUs (AMD EPYC).", "r²SCAN relaxation of the stack in our DFT code, 10 runs (234 atoms): 130 to 381 s each on 16 vCPUs (AMD EPYC, Intel Xeon)."]}